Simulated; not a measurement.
{"formula": "YAg5Te4", "space_group": "Immm", "property": "effective masses", "method": {"name": "r²SCAN+rVV10 without spin–orbit coupling or phonons, as the bare bands' conductivity masses, averaged over each edge's carriers at 300 K", "program": "The DFT code and BoltzTraP2 26.3.1"}, "notes": ["A carrier's mass is the harmonic mean over directions.", "The distance to the next band is the least at one k-point, among the states within 0.1 eV of the edge.", "Spin–orbit coupling on its heavy atoms can change the masses markedly.", "The remaining notes are on the crystal's structure and ground state.", "r²SCAN+rVV10 puts Cu's and Ag's filled d levels too high, so such a compound's gap is typically 0.6 to 1.1 eV too narrow, and can close."], "caution": "Some of these results are doubtful; see the notes after them.", "values": {"electron_mass_mₑ": 0.086, "electron_masses_by_direction_mₑ": {"along a": 0.049, "along b": 0.13, "along c": 0.14}, "electron_density_of_states_mass_mₑ": 0.087, "effective_density_of_conduction_states_at_300_K_per_cm3": 6.5e+17, "conduction_bottom_at": "Γ", "distance_to_the_next_conduction_band_eV": 0.56, "hole_mass_mₑ": 0.18, "hole_masses_by_direction_mₑ": {"along a": 0.067, "along b": 0.76, "along c": 1.6}, "hole_density_of_states_mass_mₑ": 0.39, "effective_density_of_valence_states_at_300_K_per_cm3": 6e+18, "valence_top_at": "Γ", "distance_to_the_next_valence_band_eV": 0.42}, "structure": {"cell": {"a": 4.428, "b": 8.355, "c": 14.779}, "sites": [["Ag", "2a", 0, 0, 0], ["Ag", "8l", 0, 0.2164, 0.3124], ["Y", "2d", 0.5, 0, 0.5], ["Te", "4h", 0, 0.2666, 0.5], ["Te", "4j", 0.5, 0, 0.2886]], "relaxed_in": "r²SCAN+rVV10", "starting_structure": "a calculated one from the Alexandria database"}, "ground_state": {"method": "r²SCAN+rVV10", "program": "dft", "energy_above_hull_meV_per_atom": 90, "magnetic_order": "none"}, "notes_on_the_results": {"notes": ["The gap of these bands, 0.32 eV, is well under HSE06's with spin–orbit coupling, 0.62, so a light band's mass is probably too light."], "on_the_method": {"known_error": "These bands' gap is far from HSE06's, which our tests don't cover, and a light band's mass can then be off by a factor of two or more."}}, "run_times": {"this_property": ["r²SCAN+rVV10 single point with band energies, 6 runs (10 atoms, 96 k-points): from 10 s (bands at 48 k-points) to 17 s (bands at 320 k-points) on 16 vCPUs (AMD EPYC), summing to 87 s.", "BoltzTraP2, band interpolation and Boltzmann transport (10 atoms, 3 bands, 668 irreducible k-points): 26 s on 4 vCPUs (AMD EPYC).", "Together these used 25 vCPU-minutes."]}}